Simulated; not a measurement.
{"formula": "Cs2TaCl6", "space_group": "Fm-3m", "property": "surface energy and band edges", "of": {"face": "(1 1 0)", "termination": "2 Cl, with Cs2TaCl2 at 1.69 Å beneath it as cut"}, "method": {"name": "r²SCAN+rVV10 on a slab, with HSE06 for the band edges that are marked so", "program": "dft", "known_error": "Magnets with a gap are untested, and on ten faces of other crystals ionisation energies were on average 0.8 eV too low in r²SCAN and 0.4 eV off in HSE06, and up to 1.7 and 1.1 too low."}, "notes": ["The slab was started in the crystal's magnetic order, and no other was tried at the face.", "The band edges are the crystal's own, and leave out the face's states in the gap.", "The moments are sizes, for each element's outermost atoms, however deep those lie. Each is within a sphere whose radius is about 0.4 of its atom's shortest bond, so a change in that bond at the face changes the value by that alone.", "The cut breaks 16.2 Cs–Cl (3.60 to 3.63 Å) bonds per nm², for the two new faces together.", "The slab's atoms weren't shaken in DFT, so any distortion that orders the orbitals at the face may have been missed. In our tests with a U on six faces whose ions have a choice of orbitals, shaking lowered two surface energies, by 12 and 23%.", "The slab is bare and stoichiometric. A learned potential (PET-OMat) chose its cut and starting positions, from which r²SCAN+rVV10 relaxed it, with its middle held. A reconstruction may have been missed.", "The values leave out spin–orbit coupling.", "The remaining notes are on the crystal's structure and ground state.", "Without a U, the gap in r²SCAN+rVV10 of a compound with moments on an open d shell can be several times too narrow.", "The magnetic orders were compared without spin–orbit coupling, which is strong on Ta, and can change which is lowest.", "r²SCAN+rVV10 can choose the wrong magnetic order, or give one to a crystal that really has none."], "caution": "Some of these results are doubtful; see the notes after them.", "structure": {"cell": {"a": 10.217}, "sites": [["Cs", "8c", 0.25, 0.25, 0.25], ["Ta", "4a", 0, 0, 0], ["Cl", "24e", 0.2365, 0, 0]], "relaxed_in": "r²SCAN+rVV10", "starting_structure": "a measured one from the Crystallography Open Database", "slab": {"atoms": 45, "thickness_A": 18.0, "surface_cell": {"a": 7.25, "b": 10.22, "gamma": 90.0}}}, "values": {"surface_energy_J_per_m2": 0.21, "ionisation_energy_eV": 4.36, "electron_affinity_eV": 3.98, "ionisation_energy_hse06_eV": 5.03, "electron_affinity_hse06_eV": 3.66, "gap_at_face_eV": 0.25, "filled_surface_states_above_valence_top_eV": 0.14, "tensile_surface_stress_averaged_over_directions_N_per_m": 0.1, "outer_atoms_move_out_from_slab_middle_A": {"Cl": 0.03}, "moment_within_spheres_of_topmost_atoms_μB": {"Ta": 0.53}, "their_moment_within_spheres_in_the_crystal_μB": {"Ta": 0.55}}, "ground_state": {"method": "r²SCAN+rVV10", "program": "dft", "energy_above_hull_meV_per_atom": 0, "magnetic_order": "ferromagnetic"}, "notes_on_the_results": {"notes": ["Those differ slightly, which adds to the error of any difference between the runs, and can by itself fail a check.", "The remaining notes are on the crystal's structure and ground state.", "A distortion to a lower symmetry strains the crystal by up to 0.8% and shifts atoms by up to 0.03 Å, which is averaged out in the structure that is given."]}, "run_times": {"this_property": ["The learned potential PET-OMat, first guess at the structure, which DFT may not use (9 atoms): 12 s on 4 vCPUs (AMD EPYC).", "The learned potential PET-OMat, screening and relaxations of candidate slabs, 3 runs (at most 96 atoms): from 39 s (1 face) to 3.2 min (8 faces) on 16 vCPUs, summing to 6.1 min.", "r²SCAN+rVV10 relaxation in a fixed cell (18 atoms, 16 k-points, spin-polarised, cell with vacuum, 7 steps): 3.1 min on 16 vCPUs (Intel Xeon).", "r²SCAN+rVV10 relaxation in a fixed cell, 6 runs (spin-polarised, cell with vacuum): from 17 s (18 atoms, 25 k-points, 4 steps) to 6.5 min (72 atoms, 8 k-points, 5 steps) on 16 vCPUs, summing to 16 min.", "r²SCAN+rVV10 single point, 9 runs (spin-polarised): from 20 s (18 atoms, 64 k-points, cell with vacuum) to 5.5 min (72 atoms, 8 k-points, cell with vacuum) on 16 vCPUs (AMD EPYC), summing to 12 min.", "r²SCAN+rVV10 single point, 3 runs (spin-polarised): from 27 s to 34 s (both of those: 9 atoms, 120 k-points) on 4 vCPUs (AMD EPYC), summing to 90 s.", "HSE06 single point with band energies (9 atoms, 3×3×3 k-mesh, bands at 2 k-points, spin-polarised): 23 s on 16 vCPUs (AMD EPYC).", "r²SCAN+rVV10 single point with band energies, 2 runs (9 atoms, bands at 1 k-point, spin-polarised): 8 s (3×3×3 k-mesh) and 9 s (4×4×4 k-mesh) on 4 vCPUs (AMD EPYC).", "r²SCAN+rVV10 single point with band energies, 2 runs (spin-polarised, cell with vacuum): 2.4 min (45 atoms, 12 k-points, bands at 14 k-points) and 6.0 min (72 atoms, 8 k-points, bands at 17 k-points) on 16 vCPUs (AMD EPYC).", "HSE06 single point, 3 runs (spin-polarised, cell with vacuum): from 2.7 min (18 atoms, 9 k-points) to 7.6 min (45 atoms, 3 k-points) on 16 vCPUs, summing to 15 min.", "Together these used 16 vCPU-hours.", "These runs were for 3 cuts of its faces together."]}}